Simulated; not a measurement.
{"material": "LaPd₅ on GaSb(110)", "family": "metallic compounds on III–V and II–VI semiconductors", "design": {"semiconductor": "GaSb", "face": "(110)", "contact": "LaPd5"}, "name": "LaPd₅ on GaSb(110)", "semiconductor": "GaSb", "semiconductor_face": "(110)", "contact": "LaPd5", "contact_structure": "relaxed from COD 1522597", "contact_space_group": "P6/mmm", "spin": "none, so any magnetic order is left out", "terminating_element": null, "segregated_element": null, "method": "Periodic cells of alternating semiconductor and contact, each with two interfaces and its own orientation of the contact, which takes the strain. The learned potential PET-MAD chose each cell's endings and arrangement. Our DFT code then relaxed all but the semiconductor's middle in r²SCAN (PAW, 480 eV). A barrier joins r²SCAN's Fermi level to the bulk's HSE06 band edges through the electrostatic potential in that middle, with spin–orbit coupling in the valence edge. It and the interface energy are means of the cell's two interfaces. The interface energy is against the bulk semiconductor and the strained contact, whose strain energy is the learned potential's, at the chemical potentials given, which are in the middle of any range that is left free, and against the pure element for any added atoms. That with no reservoir has each cell at the potentials that favour it least, of those that the two crystals allow. A relaxation has settled once its forces are under 0.12 eV/Å and the next step promises under 0.03 eV, or once they are under 0.35 eV/Å and two steps have gained under 0.03 eV.", "check_against_measurements": {"summary": "This method failed its comparison with measurements on such contacts. Against 47 published barriers of cleanly laid contacts on III–V crystals, nearly all pure metals and two on an antimony-covered face, it was 0.30 eV off (root mean square), and 0.19 eV too low on average. The difference between two contacts on one crystal was 0.22 eV off, which is worse than the 0.17 eV of predicting none, though the difference between two semiconductors under one metal did beat that. These compounds, the ordered alloys and interface energies are unchecked. So these values are this method's, and aren't known to be a real contact's.", "properties": {}}, "notes": ["every interface is clean and at 0 K; the search lets the outer 3 to 4 Å of each crystal mix, which for a reactive metal can take up most or all of the contact, as that may be only 11 Å thick", "the search is short and can miss the lowest arrangement, and the barriers have no image lowering or band bending", "the k-mesh is shifted to leave out the zone's centre, so states at a band's very edge aren't sampled; a negative barrier means that the Fermi level lies in the band, and its size is rough", "VASP supplied the band edges' small steps from the k-mesh to the true extrema, and the spin–orbit shift"], "caution": "Some of these results are doubtful; see the notes after them.", "electron_barrier_eV": 0.41, "hole_barrier_eV": 0.13, "hse06_band_gap_eV": 0.54, "interface_energy_J_per_m2": -0.53, "interface_energy_with_no_reservoir_J_per_m2": 0.02, "values_are": "means over the cells", "cells_without_a_result": 0, "barrier_standard_error_eV": 0.14, "barrier_standard_error_is": "from the 0.14 eV by which such a contact's cells usually scatter", "chemical_potentials_against_the_elements_eV": {"Ga": -0.23, "Sb": -0.23, "La": -1.82, "Pd": -0.36}, "cells": [{"contact_face": "(20-21)", "contact_strains_percent": [3.9, -4.9], "area_angstrom2": 106.4, "formula": "Ga50La16Pd61Sb52", "electron_barrier_eV": 0.41, "hole_barrier_eV": 0.13, "interface_energy_J_per_m2": -0.53, "rough_electron_barriers_at_the_semiconductors_upper_and_lower_faces_from_the_field_in_its_middle_eV": [0.46, 0.35], "depth_of_the_deepest_atom_whose_bonding_differs_from_the_bulks_angstrom": 4.3, "k_mesh": [4, 4, 1], "largest_force_eV_per_angstrom": 0.049, "relaxation_settled": true, "thickest_mixed_layer_angstrom": 5.9, "contact_atoms": 77, "contact_atoms_over_3.6_angstrom_from_the_semiconductors": 18, "structure_from_the_learned_potential": {"lattice_angstrom": [[8.672, 6.132, 0.0], [-8.672, 6.132, 0.0], [-0.571, -5.126, 40.123]], "species": ["Pd", "Pd", "Pd", "Pd", "Pd", "Pd", "Pd", "La", "La", "Sb", "Pd", "Pd", "Pd", "Ga", "Pd", "Ga", "Sb", "Pd", "Pd", "La", "La", "Sb", "Pd", "Sb", "Pd", "Pd", "Pd", "Sb", "La", "Ga", "Sb", "Ga", "Sb", "Ga", "Pd", "Pd", "Sb", "Ga", "Sb", "Ga", "Ga", "Ga", "Sb", "Sb", "Sb", "Ga", "Sb", "Sb", "Sb", "Sb", "Ga", "Ga", "Ga", "Ga", "Sb", "Sb", "Sb", "Sb", "Ga", "Ga", "Ga", "Ga", "Sb", "Sb", "Sb", "Sb", "Ga", "Ga", "Ga", "Ga", "Sb", "Sb", "Sb", "Sb", "Ga", "Ga", "Ga", "Ga", "Sb", "Sb", "Sb", "Sb", "Ga", "Ga", "Ga", "Ga", "Sb", "Sb", "Sb", "Sb", "Ga", "Ga", "Ga", "Ga", "Sb", "Sb", "Sb", "Ga", "Ga", "Ga", "Sb", "Ga", "Ga", "Ga", "Ga", "Sb", "Ga", "Sb", "Sb", "Sb", "Sb", "Sb", "Ga", "Sb", "Sb", "Ga", "Pd", "Ga", "La", "Ga", "Pd", "Sb", "Pd", "Pd", "Ga", "Ga", "Pd", "Ga", "La", "Pd", "La", "Sb", "Pd", "Sb", "Pd", "Pd", "Pd", "Pd", "Pd", "La", "La", "Pd", "Pd", "Sb", "Pd", "Pd", "Pd", "Pd", "Ga", "Pd", "Pd", "La", "La", "Pd", "Pd", "Pd", "Pd", "Pd", "Pd", "Pd", "Pd", "Pd", "Pd", "La", "La", "Pd", "Pd", "Pd", "Pd", "Pd", "Pd", "Pd", "Pd", "Pd", "Pd", "La", "La", "Pd", "Pd"], "cartesian_positions_angstrom": [[-6.049, 6.744, -16.27], [-0.098, 2.43, -15.894], [4.5, 5.046, -15.749], [-0.026, 8.194, -15.657], [-2.422, 3.607, -15.509], [-1.98, 6.224, -15.261], [2.65, 3.126, -15.362], [-0.936, 11.08, -15.085], [3.147, 7.968, -14.975], [-4.562, 5.079, -14.918], [1.143, 0.974, -14.07], [0.438, 6.097, -13.789], [-3.476, 9.71, -13.641], [0.824, 3.563, -13.674], [-1.529, 1.726, -13.529], [5.297, 6.149, -13.543], [-1.58, 7.962, -13.36], [2.931, 5.084, -13.425], [0.882, 9.12, -13.133], [-5.105, 7.53, -12.658], [-2.137, 4.407, -12.658], [0.852, 11.571, -12.073], [-5.383, 4.234, -12.15], [2.24, 7.124, -11.868], [4.842, 7.937, -11.835], [0.384, 2.093, -11.589], [6.868, 5.8, -11.469], [4.367, 4.379, -11.129], [-0.534, 7.654, -10.316], [-1.865, 1.927, -10.292], [-3.882, 5.562, -10.189], [2.218, 2.822, -10.011], [-0.105, 4.367, -9.994], [3.672, 9.106, -9.978], [2.398, 5.56, -9.564], [-3.944, 8.238, -9.622], [-0.21, 10.779, -9.454], [-2.794, 10.378, -8.886], [2.256, 7.828, -7.904], [4.341, 5.926, -7.74], [0.096, 5.927, -7.719], [-4.401, 6.132, -7.589], [6.394, 7.704, -7.615], [2.163, 1.601, -7.596], [-2.201, 7.641, -7.546], [-0.054, 0.174, -7.438], [-4.336, 4.599, -5.42], [0.0, 10.731, -5.42], [0.0, 4.599, -5.42], [4.336, 4.599, -5.42], [-2.168, 9.198, -5.42], [2.168, 3.066, -5.42], [2.168, 9.198, -5.42], [-2.168, 3.066, -5.42], [-2.168, 7.665, -3.252], [2.168, 1.533, -3.252], [2.168, 7.665, -3.252], [-2.168, 1.533, -3.252], [0.0, 0.0, -3.252], [4.336, 6.132, -3.252], [-4.336, 6.132, -3.252], [0.0, 6.132, -3.252], [0.0, 10.731, -1.084], [4.336, 4.599, -1.084], [-4.336, 4.599, -1.084], [0.0, 4.599, -1.084], [2.168, 3.066, -1.084], [-2.168, 3.066, -1.084], [-2.168, 9.198, -1.084], [2.168, 9.198, -1.084], [2.168, 1.533, 1.084], [-2.168, 1.533, 1.084], [-2.168, 7.665, 1.084], [2.168, 7.665, 1.084], [4.336, 6.132, 1.084], [0.0, 6.132, 1.084], [-8.672, 6.132, 1.084], [-4.336, 6.132, 1.084], [4.336, 4.599, 3.252], [0.0, 4.599, 3.252], [0.0, 10.731, 3.252], [-4.336, 4.599, 3.252], [-2.168, 3.066, 3.252], [2.168, 9.198, 3.252], [2.168, 3.066, 3.252], [-2.168, 9.198, 3.252], [-2.168, 1.533, 5.42], [2.168, 7.665, 5.42], [2.168, 1.533, 5.42], [-2.168, 7.665, 5.42], [0.0, 6.132, 5.42], [-4.336, 6.132, 5.42], [4.336, 6.132, 5.42], [0.0, 0.0, 5.42], [4.337, 4.535, 7.52], [-0.013, 4.564, 7.557], [-0.005, 10.725, 7.6], [-2.203, 3.054, 7.604], [2.192, 9.238, 7.579], [-2.16, 9.177, 7.609], [-4.322, 4.646, 7.608], [2.162, 3.022, 7.644], [-0.079, 6.227, 9.604], [4.402, 6.13, 9.59], [-0.094, 0.078, 9.699], [2.196, 7.628, 9.686], [-4.277, 6.157, 9.808], [-6.515, 7.63, 9.854], [-2.215, 1.65, 9.848], [-2.195, 7.848, 9.917], [4.241, 4.614, 11.841], [-0.58, 4.942, 11.892], [3.195, 8.398, 12.046], [-4.09, 4.626, 12.014], [-0.49, 11.545, 12.27], [2.221, 2.781, 12.22], [-2.066, 9.276, 12.256], [-0.18, 7.684, 12.494], [-2.13, 2.063, 13.154], [-3.834, 8.455, 13.818], [3.81, 6.53, 13.649], [-6.46, 5.033, 13.735], [0.546, 3.59, 13.806], [1.734, 8.47, 14.042], [5.895, 5.2, 14.096], [1.166, 6.028, 14.193], [-6.141, 7.68, 14.365], [-0.488, 9.556, 14.377], [-2.302, 5.868, 14.599], [-0.755, 11.83, 15.523], [3.088, 4.201, 15.801], [3.925, 8.241, 15.722], [-2.473, 9.587, 15.827], [0.278, 1.973, 15.946], [-2.186, 3.122, 15.941], [-4.818, 4.848, 15.956], [-0.186, 7.48, 15.892], [-4.188, 7.439, 16.31], [0.125, 4.71, 16.355], [1.42, 9.907, 17.199], [5.863, 6.416, 17.606], [-2.366, 5.336, 17.601], [2.185, 2.151, 17.829], [-1.927, 7.867, 17.915], [-8.55, 6.532, 18.106], [-4.0, 3.315, 18.103], [-3.998, 9.474, 18.224], [2.311, 4.786, 18.454], [0.574, 6.432, 18.111], [-1.268, 10.317, 18.526], [2.95, 7.388, 18.218], [-0.5, 3.321, 19.346], [-4.854, 6.335, 19.349], [4.572, 5.288, 20.05], [0.458, 8.346, 19.706], [5.306, 7.804, 20.162], [1.075, 10.948, 19.914], [3.022, 3.119, 20.356], [-1.277, 6.312, 20.052], [7.351, 6.044, 20.479], [3.049, 9.2, 20.306], [1.134, 1.223, 20.59], [-3.081, 4.3, 20.468], [2.037, 6.315, 21.253], [-2.338, 9.398, 21.397], [-1.408, 2.131, 22.038], [-5.704, 5.22, 21.964], [-1.005, 4.767, 22.292], [-5.4, 7.795, 22.498], [5.46, 6.275, 22.44], [1.048, 9.519, 22.17], [1.131, 3.224, 22.351], [-3.139, 6.388, 22.139], [3.616, 4.361, 22.783], [-0.521, 7.38, 22.562], [-4.023, 3.138, 23.208], [-8.5, 6.144, 23.329], [1.129, 5.236, 24.204], [-3.152, 8.182, 24.149]]}, "structure_relaxed_in_r2scan": {"lattice_angstrom": [[8.672, 6.132, 0.0], [-8.672, 6.132, 0.0], [-0.591, -5.1, 40.155]], "species": ["Pd", "Pd", "Pd", "Pd", "Pd", "Pd", "Pd", "La", "La", "Sb", "Pd", "Pd", "Pd", "Ga", "Pd", "Ga", "Sb", "Pd", "Pd", "La", "La", "Sb", "Pd", "Sb", "Pd", "Pd", "Pd", "Sb", "La", "Ga", "Sb", "Ga", "Sb", "Ga", "Pd", "Pd", "Sb", "Ga", "Sb", "Ga", "Ga", "Ga", "Sb", "Sb", "Sb", "Ga", "Sb", "Sb", "Sb", "Sb", "Ga", "Ga", "Ga", "Ga", "Sb", "Sb", "Sb", "Sb", "Ga", "Ga", "Ga", "Ga", "Sb", "Sb", "Sb", "Sb", "Ga", "Ga", "Ga", "Ga", "Sb", "Sb", "Sb", "Sb", "Ga", "Ga", "Ga", "Ga", "Sb", "Sb", "Sb", "Sb", "Ga", "Ga", "Ga", "Ga", "Sb", "Sb", "Sb", "Sb", "Ga", "Ga", "Ga", "Ga", "Sb", "Sb", "Sb", "Ga", "Ga", "Ga", "Sb", "Ga", "Ga", "Ga", "Ga", "Sb", "Ga", "Sb", "Sb", "Sb", "Sb", "Sb", "Ga", "Sb", "Sb", "Ga", "Pd", "Ga", "La", "Ga", "Pd", "Sb", "Pd", "Pd", "Ga", "Ga", "Pd", "Ga", "La", "Pd", "La", "Sb", "Pd", "Sb", "Pd", "Pd", "Pd", "Pd", "Pd", "La", "La", "Pd", "Pd", "Sb", "Pd", "Pd", "Pd", "Pd", "Ga", "Pd", "Pd", "La", "La", "Pd", "Pd", "Pd", "Pd", "Pd", "Pd", "Pd", "Pd", "Pd", "Pd", "La", "La", "Pd", "Pd", "Pd", "Pd", "Pd", "Pd", "Pd", "Pd", "Pd", "Pd", "La", "La", "Pd", "Pd"], "cartesian_positions_angstrom": [[-6.16, 6.749, -16.251], [-0.083, 2.339, -15.926], [4.475, 5.031, -15.731], [-0.06, 8.178, -15.677], [-2.389, 3.558, -15.502], [-1.975, 6.17, -15.228], [2.582, 3.149, -15.412], [-0.898, 11.074, -15.104], [3.114, 7.943, -15.009], [-4.544, 5.09, -15.082], [1.156, 0.997, -14.002], [0.445, 6.137, -13.77], [-3.442, 9.726, -13.585], [0.745, 3.565, -13.716], [-1.505, 1.712, -13.547], [5.298, 6.138, -13.574], [-1.574, 7.964, -13.416], [2.892, 5.039, -13.432], [0.867, 9.088, -13.05], [-5.074, 7.537, -12.693], [-2.207, 4.391, -12.689], [0.879, 11.574, -12.02], [-5.388, 4.185, -12.14], [2.281, 7.118, -11.837], [4.86, 7.914, -11.88], [0.389, 2.056, -11.559], [6.889, 5.845, -11.45], [4.172, 4.468, -11.076], [-0.571, 7.664, -10.379], [-1.907, 1.941, -10.247], [-3.911, 5.64, -10.221], [2.164, 2.815, -9.941], [-0.152, 4.338, -10.057], [3.962, 9.142, -9.938], [2.211, 5.686, -9.355], [-3.998, 8.294, -9.57], [-0.268, 10.762, -9.467], [-2.858, 10.444, -8.931], [2.341, 8.022, -8.011], [4.303, 5.969, -7.71], [0.128, 5.812, -7.76], [-4.357, 6.142, -7.583], [6.42, 7.669, -7.586], [2.177, 1.582, -7.568], [-2.158, 7.646, -7.567], [-0.032, 0.151, -7.44], [-4.336, 4.599, -5.42], [0.0, 10.731, -5.42], [0.0, 4.599, -5.42], [4.336, 4.599, -5.42], [-2.168, 9.198, -5.42], [2.168, 3.066, -5.42], [2.168, 9.198, -5.42], [-2.168, 3.066, -5.42], [-2.168, 7.665, -3.252], [2.168, 1.533, -3.252], [2.168, 7.665, -3.252], [-2.168, 1.533, -3.252], [0.0, 0.0, -3.252], [4.336, 6.132, -3.252], [-4.336, 6.132, -3.252], [0.0, 6.132, -3.252], [0.0, 10.731, -1.084], [4.336, 4.599, -1.084], [-4.336, 4.599, -1.084], [0.0, 4.599, -1.084], [2.168, 3.066, -1.084], [-2.168, 3.066, -1.084], [-2.168, 9.198, -1.084], [2.168, 9.198, -1.084], [2.168, 1.533, 1.084], [-2.168, 1.533, 1.084], [-2.168, 7.665, 1.084], [2.168, 7.665, 1.084], [4.336, 6.132, 1.084], [0.0, 6.132, 1.084], [-8.672, 6.132, 1.084], [-4.336, 6.132, 1.084], [4.336, 4.599, 3.252], [0.0, 4.599, 3.252], [0.0, 10.731, 3.252], [-4.336, 4.599, 3.252], [-2.168, 3.066, 3.252], [2.168, 9.198, 3.252], [2.168, 3.066, 3.252], [-2.168, 9.198, 3.252], [-2.168, 1.533, 5.42], [2.168, 7.665, 5.42], [2.168, 1.533, 5.42], [-2.168, 7.665, 5.42], [0.0, 6.132, 5.42], [-4.336, 6.132, 5.42], [4.336, 6.132, 5.42], [0.0, 0.0, 5.42], [4.356, 4.531, 7.512], [0.008, 4.568, 7.558], [0.012, 10.719, 7.585], [-2.189, 3.078, 7.581], [2.215, 9.247, 7.563], [-2.141, 9.173, 7.609], [-4.309, 4.656, 7.605], [2.178, 3.02, 7.643], [-0.025, 6.247, 9.592], [4.435, 6.152, 9.562], [-0.091, 0.108, 9.652], [2.237, 7.661, 9.68], [-4.264, 6.157, 9.818], [-6.496, 7.64, 9.868], [-2.195, 1.69, 9.823], [-2.17, 7.826, 9.898], [4.25, 4.628, 11.796], [-0.464, 4.968, 11.905], [3.234, 8.4, 12.041], [-4.101, 4.683, 12.044], [-0.588, 11.488, 12.2], [2.28, 2.783, 12.237], [-2.11, 9.22, 12.258], [-0.146, 7.679, 12.522], [-2.139, 2.113, 13.116], [-3.864, 8.309, 13.792], [3.836, 6.526, 13.672], [-6.559, 5.05, 13.643], [0.575, 3.567, 13.824], [1.762, 8.472, 14.028], [5.87, 5.138, 14.073], [1.26, 6.014, 14.262], [-6.186, 7.664, 14.398], [-0.474, 9.524, 14.36], [-2.207, 5.815, 14.628], [-0.713, 11.84, 15.399], [3.134, 4.103, 15.814], [3.895, 8.233, 15.75], [-2.422, 9.606, 15.866], [0.204, 1.986, 15.97], [-2.234, 3.118, 15.95], [-4.837, 4.827, 15.813], [-0.134, 7.478, 15.917], [-4.158, 7.408, 16.261], [0.176, 4.691, 16.39], [1.404, 9.965, 17.208], [5.837, 6.386, 17.588], [-2.393, 5.326, 17.593], [2.15, 2.161, 17.866], [-1.956, 7.861, 17.895], [-8.576, 6.506, 18.08], [-4.048, 3.355, 18.099], [-4.015, 9.454, 18.251], [2.337, 4.822, 18.416], [0.506, 6.403, 18.182], [-1.292, 10.277, 18.594], [2.876, 7.445, 18.223], [-0.527, 3.311, 19.393], [-4.848, 6.379, 19.4], [4.554, 5.313, 20.044], [0.452, 8.328, 19.766], [5.27, 7.832, 20.163], [1.036, 10.953, 19.926], [2.956, 3.17, 20.371], [-1.357, 6.313, 20.053], [7.316, 6.081, 20.448], [3.013, 9.216, 20.309], [1.125, 1.214, 20.58], [-3.156, 4.316, 20.501], [2.067, 6.284, 21.299], [-2.384, 9.404, 21.424], [-1.442, 2.137, 22.031], [-5.687, 5.176, 22.014], [-1.0, 4.759, 22.281], [-5.4, 7.759, 22.469], [5.434, 6.275, 22.458], [1.024, 9.535, 22.166], [1.107, 3.156, 22.398], [-3.142, 6.367, 22.197], [3.629, 4.293, 22.813], [-0.536, 7.39, 22.482], [-4.022, 3.11, 23.237], [-8.513, 6.152, 23.332], [1.088, 5.24, 24.107], [-3.198, 8.173, 24.178]]}}], "notes_on_the_results": {"notes": ["in its cell the two crystals have mixed, so the interface isn't abrupt: the barrier there is that of the mixed layer found, and not of the contact's own crystal and face, and the interface energy includes the heat of that reaction, as far as this thin cell and short search let it go", "the search could add or remove atoms at the chemical potentials given, as if from a reservoir, and the interface energy includes what that gained; had the two crystals been their only source, with pure elements left over, the same cells would give 0.02 J/m², or less if those elements reacted in turn", "the calculated gap is 0.2 to 0.4 eV narrower than the measured one"]}, "run_times": ["structure search with the learned potential PET-MAD (179 atoms): 1,362 s on 16 vCPUs (AMD EPYC).", "r²SCAN relaxation in our DFT code (179 atoms): 273 s on 60 vCPUs (AMD EPYC).", "r²SCAN single point in our DFT code (179 atoms): 1,247 s on 60 vCPUs (AMD EPYC)."]}